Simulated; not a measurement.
{"series": "Ions by the loss of NMe3 from AlClₙ(NMe3), in the gas", "what_changes": "the number of Cl ligands, n", "about": "These values are gathered from the members' own records, and the series may have further members that aren't given here. A pair of members is compared in the methods that have both. The methods disagree on it if two put it in opposite orders, each by more than any stated margin, and it's otherwise too close to tell if one is within that margin. Signs are counted likewise. A percentage is null where the mean size is within the margin. Agreement between methods doesn't show that they're right.", "quantities": [{"quantity": "the threshold at 0 K of dissociative ionisation, in eV", "methods_and_checks": ["A threshold is the least energy that an electron has to bring for the parts at rest, with no barrier or resonance calculated, and a negative one means that the step gives out energy. Single points in PySCF, in a triple-zeta basis with diffuse functions (quadruple zeta for CCSD(T)), on ωB97X-D3(BJ) structures, with a shared spin–orbit shift and, unless the value is vertical, zero-point energy. A member may never have been made. Each ion has the lowest form that any start reached. Other isomers weren't searched for, and may lie lower. The check that follows covers only the members that are marked as within it. On 16 measured thresholds of dissociative ionisation (of halomethanes, three hydrides and three carbonyls), ωB97M-V is off by a mean of 0.25 eV (2.1%), which passes the limit of 3% that was set beforehand, as do its trends."], "members": [{"member": "e⁻ + Al(NMe3) → Al⁺ + NMe3 + 2 e⁻", "note": "ωB97M-V is 0.40 eV from CCSD(T) for this value, so the main value is unsure.", "ωB97M-V": 6.22, "PBE0-D3(BJ)": 6.8, "r²SCAN-D4": 6.86, "B2GP-PLYP-D3(BJ)": 6.53, "CCSD(T)": 6.63}, {"member": "e⁻ + AlCl(NMe3) → AlCl⁺ + NMe3 + 2 e⁻", "ωB97M-V": 9.88, "PBE0-D3(BJ)": 9.79, "r²SCAN-D4": 9.64, "B2GP-PLYP-D3(BJ)": 9.77, "CCSD(T)": 9.9}, {"member": "e⁻ + AlCl2(NMe3) → AlCl2⁺ + NMe3 + 2 e⁻", "ωB97M-V": 9.1, "PBE0-D3(BJ)": 9.35, "r²SCAN-D4": 9.37, "B2GP-PLYP-D3(BJ)": 9.25, "CCSD(T)": 9.3}, {"member": "e⁻ + AlCl3(NMe3) → AlCl3⁺ + NMe3 + 2 e⁻", "ωB97M-V": 13.27, "PBE0-D3(BJ)": 13.06, "r²SCAN-D4": 12.97, "B2GP-PLYP-D3(BJ)": 13.32, "CCSD(T)": 13.46}], "agreement": {"margin": 0.05, "all methods": {"on_each_member's_sign": {"agree": 4, "disagree": 0}, "on_each_pair's_order": {"agree": 6, "disagree": 0}}, "PBE0-D3(BJ) against ωB97M-V": {"on_each_member's_sign": {"agree": 4, "disagree": 0}, "on_each_pair's_order": {"agree": 6, "disagree": 0}, "mean_difference": 0.132, "mean_absolute_difference_as_percent_of_the_mean_size": 2.9, "mean_absolute_difference_in_changes_between_members_as_percent_of_their_mean_size": 12.4}, "r²SCAN-D4 against ωB97M-V": {"on_each_member's_sign": {"agree": 4, "disagree": 0}, "on_each_pair's_order": {"agree": 6, "disagree": 0}, "mean_difference": 0.0925, "mean_absolute_difference_as_percent_of_the_mean_size": 3.8, "mean_absolute_difference_in_changes_between_members_as_percent_of_their_mean_size": 15.2}, "B2GP-PLYP-D3(BJ) against ωB97M-V": {"on_each_member's_sign": {"agree": 4, "disagree": 0}, "on_each_pair's_order": {"agree": 6, "disagree": 0}, "mean_difference": 0.1, "mean_absolute_difference_as_percent_of_the_mean_size": 1.6, "mean_absolute_difference_in_changes_between_members_as_percent_of_their_mean_size": 6.2}, "CCSD(T) against ωB97M-V": {"on_each_member's_sign": {"agree": 4, "disagree": 0}, "on_each_pair's_order": {"agree": 6, "disagree": 0}, "mean_difference": 0.205, "mean_absolute_difference_as_percent_of_the_mean_size": 2.1, "mean_absolute_difference_in_changes_between_members_as_percent_of_their_mean_size": 5.4}}}, {"quantity": "the threshold at 0 K of dissociative attachment, with the electron on what remains, in eV", "methods_and_checks": ["A threshold is the least energy that an electron has to bring for the parts at rest, with no barrier or resonance calculated, and a negative one means that the step gives out energy. Single points in PySCF, in a triple-zeta basis with diffuse functions (quadruple zeta for CCSD(T)), on ωB97X-D3(BJ) structures, with a shared spin–orbit shift and, unless the value is vertical, zero-point energy. A member may never have been made. Each ion has the lowest form that any start reached. Other isomers weren't searched for, and may lie lower. Thresholds of attachment aren't checked against measurements."], "members": [{"member": "e⁻ + Al(NMe3) → Al⁻ + NMe3", "ωB97M-V": 0.24, "PBE0-D3(BJ)": 0.21, "r²SCAN-D4": 0.11, "B2GP-PLYP-D3(BJ)": 0.34, "CCSD(T)": 0.23}, {"member": "e⁻ + AlCl(NMe3) → AlCl⁻ + NMe3", "ωB97M-V": 0.58, "PBE0-D3(BJ)": 0.39, "r²SCAN-D4": 0.34, "B2GP-PLYP-D3(BJ)": 0.55, "CCSD(T)": 0.51}, {"member": "e⁻ + AlCl2(NMe3) → AlCl2⁻ + NMe3", "ωB97M-V": -1.06, "PBE0-D3(BJ)": -0.81, "r²SCAN-D4": -0.67, "B2GP-PLYP-D3(BJ)": -0.81, "CCSD(T)": -0.87}, {"member": "e⁻ + AlCl3(NMe3) → AlCl3⁻ + NMe3", "ωB97M-V": 0.65, "PBE0-D3(BJ)": 0.42, "r²SCAN-D4": 0.38, "B2GP-PLYP-D3(BJ)": 0.61, "CCSD(T)": 0.6}], "agreement": {"margin": 0.05, "all methods": {"on_each_member's_sign": {"agree": 4, "disagree": 0}, "on_each_pair's_order": {"agree": 5, "disagree": 0, "too_close_to_tell": 1}}, "PBE0-D3(BJ) against ωB97M-V": {"on_each_member's_sign": {"agree": 4, "disagree": 0}, "on_each_pair's_order": {"agree": 5, "disagree": 0, "too_close_to_tell": 1}, "mean_difference": -0.05, "mean_absolute_difference_as_percent_of_the_mean_size": 27.7, "mean_absolute_difference_in_changes_between_members_as_percent_of_their_mean_size": 29.3}, "r²SCAN-D4 against ωB97M-V": {"on_each_member's_sign": {"agree": 4, "disagree": 0}, "on_each_pair's_order": {"agree": 5, "disagree": 0, "too_close_to_tell": 1}, "mean_difference": -0.0625, "mean_absolute_difference_as_percent_of_the_mean_size": 40.7, "mean_absolute_difference_in_changes_between_members_as_percent_of_their_mean_size": 38.2}, "B2GP-PLYP-D3(BJ) against ωB97M-V": {"on_each_member's_sign": {"agree": 4, "disagree": 0}, "on_each_pair's_order": {"agree": 6, "disagree": 0}, "mean_difference": 0.07, "mean_absolute_difference_as_percent_of_the_mean_size": 16.6, "mean_absolute_difference_in_changes_between_members_as_percent_of_their_mean_size": 18.3}, "CCSD(T) against ωB97M-V": {"on_each_member's_sign": {"agree": 4, "disagree": 0}, "on_each_pair's_order": {"agree": 6, "disagree": 0}, "mean_difference": 0.015, "mean_absolute_difference_as_percent_of_the_mean_size": 12.6, "mean_absolute_difference_in_changes_between_members_as_percent_of_their_mean_size": 15.0}}}]}